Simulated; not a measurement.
{"formula": "DyBi", "space_group": "Fm-3m", "property": "plasma frequency and Fermi velocity", "method": {"name": "r²SCAN+rVV10", "program": "Our DFT code and BoltzTraP2 26.3.1", "known_error": "In our tests on 28 metals, its plasma frequencies missed the measured ones by 13% in the median and were mostly too high, most of all in the magnets Fe and FeSn, at 1.7 and 2.6 times the measured."}, "notes": ["BoltzTraP2 interpolated the bands from 120 irreducible k-points. The sums over the Fermi surface are at 300 K, without spin–orbit coupling. The plasma frequency is Drude's, unscreened. All electrons are taken to have one mean free path λ, which isn't calculated. Correlations that make electrons heavier are left out.", "The remaining notes are on the crystal's structure and ground state.", "Dy is calculated as trivalent, with its 4f electrons held in the core, so their moment and levels are left out. Its PAW file is pslibrary's, regenerated with an added f projector that was set by agreement with VASP.", "The ground state's values with spin–orbit coupling are our DFT code's without it, plus the changes that VASP finds in r²SCAN, since our DFT code can't add it with our PAW files that hold 4f electrons in the core."], "values": {"plasma_frequency_eV": 2.42, "rms_fermi_velocity_1e5_m_per_s": 7.68, "resistivity_times_mean_free_path_1e-16_ohm_m2": 66.0}, "structure": {"cell": {"a": 6.265}, "sites": [["Dy", "4a", 0, 0, 0], ["Bi", "4b", 0.5, 0.5, 0.5]], "relaxed_in": "r²SCAN+rVV10", "starting_structure": "a calculated one from the Materials Project"}, "ground_state": {"method": "r²SCAN+rVV10", "program": "our DFT code", "energy_above_hull_meV_per_atom": 0, "magnetic_order_without_4f_moments": "none"}, "notes_on_the_results": {"notes": ["On their own k-mesh, these sums have 0.12 states per eV and atom at the Fermi level."]}, "run_times": {"this_property": ["Our DFT code, r²SCAN+rVV10 single point with band energies, 3 runs (2 atoms, 9×9×9 k-mesh): from 4 s (bands at 56 k-points) to 7 s (bands at 320 k-points) on 4 vCPUs (AMD EPYC), summing to 17 s.", "BoltzTraP2, band interpolation and Boltzmann transport, 2 runs (2 atoms, 4 bands): 6 s (120 irreducible k-points) and 8 s (56 irreducible k-points) on 4 vCPUs (AMD EPYC).", "Together these used 2.1 vCPU-minutes."]}}